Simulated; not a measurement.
{"formula": "IrPSe", "space_group": "Pca2_1", "property": "elastic stiffness", "method": {"name": "r²SCAN, from the stresses under strains of about 1% with the atoms relaxed, at 0 K", "program": "dft", "known_error": "In our tests of r²SCAN on semiconductors and insulators without moments, the bulk modulus was typically 6% from the measured one (167 crystals), and the shear modulus 4%, mostly too high (57)."}, "notes": ["The constants are the independent ones, in Voigt's notation, with x along a and y in the plane of a and b.", "The first three moduli are a polycrystal's, as Hill's means of Reuss's and Voigt's bounds, and they give the sound speeds and the Debye temperature. The hydrostatic bulk modulus is a single crystal's, in the limit of zero pressure. The minimum conductivity is Cahill's estimate of what vibrations alone would carry in the same solid fully disordered, at high temperature, and isn't the crystal's.", "An elastically stable crystal can still have unstable vibrations.", "The values leave out spin–orbit coupling.", "The remaining notes are on the crystal's structure and ground state.", "The gap in r²SCAN is typically 20 to 30% too narrow, by our tests."], "values": {"bulk_modulus_GPa": 183, "shear_modulus_GPa": 122, "young_modulus_GPa": 299, "poisson_ratio": 0.23, "elastically_stable": true, "elastic_constants_GPa": {"C11": 406, "C12": 75.3, "C13": 75.6, "C22": 375, "C23": 73.8, "C33": 414, "C44": 98.9, "C55": 103, "C66": 101}, "density_g_per_cm3": 10.1, "hydrostatic_bulk_modulus_GPa": 182, "bulk_modulus_bounds_GPa": [182, 183], "shear_modulus_bounds_GPa": [119, 125], "universal_anisotropy_index": 0.28, "bulk_over_shear_modulus": 1.5, "young_moduli_along_x_y_z_GPa": [382, 352, 390], "linear_compressibilities_along_x_y_z_per_TPa": [1.77, 1.97, 1.74], "longitudinal_sound_speed_km_per_s": 5.84, "transverse_sound_speed_km_per_s": 3.47, "mean_sound_speed_km_per_s": 3.85, "debye_temperature_K": 449, "minimum_lattice_thermal_conductivity_W_per_m_K": 1.1}, "measured": ["Measured on IrPSe (pyrite type, P213): density 10.3 g/cm³ (298 K, ordered, X-ray density)."], "structure": {"cell": {"a": 5.826, "b": 5.873, "c": 5.805}, "sites": [["Ir", "4a", 0.0155, 0.2309, 0], ["P", "4a", 0.1163, 0.1258, 0.3775], ["Se", "4a", 0.1135, 0.6405, 0.1059]], "relaxed_in": "r²SCAN", "starting_structure": "a calculated one from the Open Quantum Materials Database"}, "ground_state": {"method": "r²SCAN", "program": "dft", "energy_above_hull_meV_per_atom": 0, "magnetic_order": "none"}, "run_times": {"this_property": ["r²SCAN relaxation in a fixed cell for the elastic constants, 6 runs (12 atoms, 96 k-points): from 18 s to 22 s (both of those: 4 steps) on 16 vCPUs (AMD EPYC), summing to 1.9 min."]}}